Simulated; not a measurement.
{"formula": "Rb3Ta2AsS11", "space_group": "Cc", "property": "relaxed structure and ground state", "method": {"name": "PBE", "program": "dft", "in_general": "The crystal is relaxed with density functional theory in a plane-wave PAW code, using PBE, a GGA functional, with spin. DFT starts from a learned potential's guess (PET-MAD or PET-OMat) where that lies near the starting structure, and from the starting structure too where the guess goes far. A few collinear magnetic orders are tried wherever a moment survives, and the relaxation keeps the starting symmetry unless such an order lowers it. All this is at 0 K, for perfectly ordered crystals, without zero-point energy, spin–orbit coupling, a Hubbard U or long-range dispersion forces."}, "structure": {"cell": {"a": 14.78, "b": 13.473, "c": 9.889, "beta": 97.81}, "sites": [["Rb", "4a", 0, 0.0665, 0], ["Rb", "4a", 0.1237, 0.4094, 0.7583], ["Rb", "4a", 0.2501, 0.0695, 0.6533], ["Ta", "4a", 0.2006, 0.2307, 0.2761], ["Ta", "4a", 0.389, 0.2954, 0.0974], ["As", "4a", 0.4649, 0.1604, 0.8393], ["S", "4a", 0.0319, 0.1627, 0.6827], ["S", "4a", 0.103, 0.2975, 0.0762], ["S", "4a", 0.1169, 0.3411, 0.421], ["S", "4a", 0.1378, 0.0863, 0.3273], ["S", "4a", 0.2118, 0.2082, 0.0294], ["S", "4a", 0.3015, 0.4488, 0.0395], ["S", "4a", 0.3037, 0.4009, 0.2405], ["S", "4a", 0.3247, 0.2567, 0.4682], ["S", "4a", 0.3659, 0.1776, 0.3045], ["S", "4a", 0.4049, 0.3134, 0.8509], ["S", "4a", 0.4077, 0.1136, 0.0355]], "relaxed_in": "PBE", "starting_structure": "a measured one from the Crystallography Open Database", "before_relaxation": {"space_group": "Cc", "cell": {"a": 14.44, "b": 12.801, "c": 9.569, "beta": 99.29}, "sites": [["Rb", "4a", 0, 0.0663, 0], ["Rb", "4a", 0.1193, 0.4194, 0.7569], ["Rb", "4a", 0.2507, 0.0773, 0.6703], ["Ta", "4a", 0.2014, 0.2295, 0.277], ["Ta", "4a", 0.3872, 0.2915, 0.0916], ["As", "4a", 0.4683, 0.1561, 0.8298], ["S", "4a", 0.0332, 0.1669, 0.6801], ["S", "4a", 0.0978, 0.3037, 0.073], ["S", "4a", 0.1197, 0.3425, 0.4296], ["S", "4a", 0.1335, 0.0831, 0.33], ["S", "4a", 0.2045, 0.2077, 0.0213], ["S", "4a", 0.3, 0.4543, 0.0349], ["S", "4a", 0.306, 0.4042, 0.241], ["S", "4a", 0.3334, 0.2501, 0.4741], ["S", "4a", 0.3675, 0.1667, 0.303], ["S", "4a", 0.4019, 0.3134, 0.838], ["S", "4a", 0.4046, 0.1026, 0.0206]]}}, "values": {"volume_Å3_per_atom": 28.69, "density_g_per_cm3": 3.56, "formation_energy_eV_per_atom": -0.859, "band_gap_eV": 1.87, "least_direct_gap_eV": 1.94, "magnetic_order": "none"}, "measured": ["Measured at 100 K: a = 14.440 Å, b = 12.801 Å, c = 9.569 Å and β = 99.29° (Bera et al., Journal of the American Chemical Society, 2008; COD 4101694). The relaxed volume is 11.8% larger. In the measured cell, the relaxed fractional coordinates put every atom within 0.21 Å of its measured place. One Rb atom's nearest As in the measured crystal lies at 3.86 Å, and in the relaxed one those two lie 4.25 Å apart. Either the calculation or the measurement may be at fault, since published coordinates are often much less sure than the cell."], "notes_on_the_results": {"notes": ["Relaxed Rb₃Ta₂AsS₁₁: space group Cc, 34 atoms in the primitive cell, 28.69 Å³ per atom, 3.56 g/cm³", "Neighbours: Rb1 has 10 S at 3.40 to 3.90 Å [2 more S at 4.24 to 4.30 Å]. Rb2 has 10 S at 3.45 to 4.10 Å and 1 As at 4.26 Å [2 more S at 4.33 Å]. Rb3 has 7 S at 3.30 to 3.95 Å and 1 As at 3.66 Å [4 more S at 4.20 to 4.32 Å]. Ta1 has 7 S at 2.24 to 2.80 Å [distorted TaS₇ pentagonal bipyramid]. Ta2 has 7 S at 2.24 to 2.87 Å [distorted TaS₇ pentagonal bipyramid]. As has 3 S (1 at 2.25, 1 at 2.28 and 1 at 2.31 Å) and 2 Rb at 3.66 and 4.26 Å. S1 and S4 have 1 Ta at 2.24 Å and 4 Rb at 3.30 to 3.63 Å. S2 and S8 have 1 S at 2.10 to 2.11 Å, 1 Ta at 2.45 to 2.48 Å (S–S–Ta 66°) and 2 Rb at 3.39 to 3.54 Å. S3 and S11 have 1 As at 2.28 to 2.31 Å, 1 Ta at 2.51 to 2.55 Å (As–S–Ta 90 to 109°) and 2 Rb at 3.45 to 3.73 Å. S5 has 1 S at 2.11 Å, 2 Ta at 2.49 and 2.87 Å and 3 Rb (1 at 3.64, 1 at 3.91 and 1 at 3.95 Å). S6 has 1 S at 2.09 Å, 1 Ta at 2.46 Å (S–S–Ta 65°) and 3 Rb (1 at 3.40, 1 at 3.60 and 1 at 4.10 Å). S7 has 1 S at 2.09 Å, 2 Ta at 2.47 and 2.80 Å and 2 Rb at 3.63 and 3.71 Å. S9 has 1 S at 2.10 Å, 2 Ta at 2.52 and 2.65 Å and 2 Rb at 3.94 and 4.07 Å. S10 has 1 As at 2.25 Å, 1 Ta at 2.49 Å (As–S–Ta 93°) and 1 Rb at 3.90 Å. The shortest Ta–Ta distance is 3.60 Å.", "Formation energy: −0.859 eV per atom, from bcc Rb (space group Im-3m), bcc Ta (space group Im-3m), grey As (space group R-3m) and orthorhombic S₈ (space group Fddd).", "Magnetism: no moments survive from a start with parallel spins.", "Band gap (PBE): 1.87 eV, indirect, from Γ to a point near k = (0.89, 0, −0.56). The least direct gap is 1.94 eV, at a point near k = (0.79, 0.11, −0.55). Here k is in the reciprocal axes of the conventional cell."]}, "run_times": {"this_calculation": ["The learned potential PET-MAD, first guess at the structure, which DFT may not use (34 atoms): 19 s on 4 vCPUs (AMD EPYC).", "PBE single point (34 atoms, 12 k-points, spin-polarised): 35 s on 4 vCPUs (AMD EPYC).", "PBE single point (34 atoms, 48 k-points): 22 s on 16 vCPUs (AMD EPYC).", "PBE relaxation (34 atoms, 12 k-points, 9 steps): 20 s on 16 vCPUs (AMD EPYC).", "PBE single point with band energies, 4 runs (34 atoms, 12 k-points): from 15 s (bands at 15 k-points) to 32 s (bands at 35 k-points) on 16 vCPUs (AMD EPYC), summing to 96 s.", "Together these used 40 vCPU-minutes."]}}